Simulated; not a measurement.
{"formula": "Ca3Ga5", "space_group": "Cmcm", "property": "surface energy and work function", "of": {"face": "(0 1 0)", "termination": "2 Ca, with 2 Ga at 0.29 Å beneath it as cut"}, "method": {"name": "r²SCAN on a slab", "program": "dft", "known_error": "In our r²SCAN tests, work functions were 0.2 eV too low on average and up to 0.7 (37 faces of 16 crystals), and five elements' mean surface energies within 21% of measurement; compounds' are untested."}, "notes": ["The surface stress is rough: in our test on one face of a metal, it went from 0.8 to 1.9 N/m with the mesh and the thickness.", "The cut breaks 21.2 Ca–Ga (3.15 to 3.32 Å), 15.1 Ca–Ca (3.79 to 3.85 Å) and 3.0 Ga–Ga (2.68 Å) bonds per nm², for the two new faces together.", "The slab is bare and stoichiometric. A learned potential (PET-OMat) chose its cut and starting positions, from which r²SCAN relaxed it. A reconstruction may have been missed, and no other thickness was tried."], "values": {"surface_energy_J_per_m2": 0.7, "work_function_eV": 2.9, "tensile_surface_stress_averaged_over_directions_N_per_m": 0.9, "outer_atoms_move_out_from_slab_middle_A": {"Ca": 0.05}}, "structure": {"cell": {"a": 4.424, "b": 10.715, "c": 14.946}, "sites": [["Ca", "4c", 0, 0.1294, 0.25], ["Ca", "8f", 0, 0.4107, 0.1094], ["Ga", "4c", 0, 0.8353, 0.25], ["Ga", "8f", 0, 0.116, 0.0335], ["Ga", "8f", 0, 0.2922, 0.5996]], "relaxed_in": "r²SCAN", "starting_structure": "a calculated one from the Materials Project", "slab": {"atoms": 32, "thickness_A": 10.7, "surface_cell": {"a": 4.42, "b": 14.95, "gamma": 90.0}}}, "ground_state": {"method": "r²SCAN", "program": "dft", "energy_above_hull_meV_per_atom": 0, "magnetic_order": "none"}, "run_times": {"this_property": ["The learned potential PET-OMat, first guess at the structure, which DFT may not use (16 atoms): 9 s on 4 vCPUs (AMD EPYC).", "The learned potential PET-OMat, screening and relaxations of candidate slabs, 3 runs (at most 112 atoms): from 35 s (1 face) to 4.3 min (14 faces) on 16 vCPUs (AMD EPYC), summing to 5.5 min.", "r²SCAN relaxation in a fixed cell, 3 runs (cell with vacuum, 4 steps): from 24 s (32 atoms, 27 k-points) to 2.2 min (80 atoms, 12 k-points) on 16 vCPUs (Intel Xeon), summing to 3.2 min.", "r²SCAN single point, 6 runs: from 46 s (32 atoms, 52 k-points, cell with vacuum) to 3.1 min (80 atoms, 24 k-points, cell with vacuum) on 16 vCPUs (Intel Xeon), summing to 8.0 min.", "Together these used 4.5 vCPU-hours.", "These runs were for 3 cuts of its faces together."]}}